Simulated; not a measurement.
{"formula": "IrSbSe", "space_group": "P2_1/c", "property": "spin–orbit splittings at the band edges", "method": {"name": "r²SCAN with spin–orbit coupling", "program": "dft", "known_error": "In our tests on 11 semiconductors with no atom heavier than tellurium, r²SCAN's split-off energies were typically 5% under the measured ones (in Carrier and Wei, arXiv:cond-mat/0403409), while its gaps are usually too narrow, and its spin splittings have had only one test against measurement (Sakano et al., arXiv:1205.3005)."}, "notes": ["The bands, and so the gap, were made self-consistent with spin–orbit coupling, with no atom moved.", "The crystal has an inversion, which with time reversal keeps every level twofold, so no band's spins are split.", "Coordinates of k are in the reciprocal axes of the conventional cell."], "caution": "The crystal's structure or ground state is in some doubt; see the notes after the results.", "structure": {"cell": {"a": 6.442, "b": 6.227, "c": 6.439, "beta": 104.08}, "sites": [["Ir", "4e", 0.2437, 0.0035, 0.2463], ["Sb", "4e", 0.357, 0.6278, 0.1413], ["Se", "4e", 0.1437, 0.1264, 0.8529]], "relaxed_in": "r²SCAN", "starting_structure": "a calculated one from the Alexandria database"}, "values": {"r²SCAN_gap_without_the_coupling_eV": 0.45, "r²SCAN_gap_with_the_coupling_eV": 0.44, "valence_top_at": "near k = (0.35, 0, −0.36)", "conduction_bottom_at": "zone-boundary point k = (0.5, 0.5, −0.5)", "valence_spin_splitting_meV": 0, "valence_spin_splitting_coefficient_α_eV_Å": 0, "conduction_spin_splitting_meV": 0, "conduction_spin_splitting_coefficient_α_eV_Å": 0}, "ground_state": {"method": "r²SCAN", "program": "dft", "energy_above_hull_meV_per_atom": 21, "magnetic_order": "none"}, "notes_on_the_results": {"notes": ["Without the coupling, neither edge is a threefold level that lies clear of the other bands, so no split-off energy is given.", "The remaining notes are on the crystal's structure and ground state.", "The crystal lies 21 meV per atom above another structure of this formula, one built by analogy with a form of IrSbS, in space group Pca2_1.", "Another structure of this formula, one from the Materials Project in space group P2_13, lies 19 meV per atom below the crystal.", "In r²SCAN, a gap as narrow as this crystal's is often half the real one, or less."]}, "run_times": {"this_property": ["r²SCAN+SOC single point with band energies (12 atoms, 72 k-points, with a search for the band edges over many further k-points): 19 s on 16 vCPUs (AMD EPYC)."]}}